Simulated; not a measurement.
{"formula": "HfRh5P", "space_group": "P4/mmm", "property": "electric field gradients and quadrupole couplings", "method": {"name": "r²SCAN", "program": "dft", "known_error": "In our tests on 74 crystals, 83 quadrupole couplings of various elements lay typically 10% from the measured ones, and within 25% four times in five, though small ones can be far off."}, "notes": ["The gradients are for atoms at rest. Vzz is the tensor's principal value of largest size. A coupling is the size of eQVzz/h, for the isotope's tabulated quadrupole moment Q (Stone, IAEA, INDC(NDS)-0833, 2021). A site's number counts its element's sites in the structure's order.", "Spin–orbit coupling is left out, which can move the gradients at and beside Hf. In our tests it moved some heavy elements' by next to nothing, and Bi's in Bi₂Se₃ by over half."], "caution": "Some of these results are doubtful; see the notes after them.", "structure": {"cell": {"a": 3.902, "c": 6.714}, "sites": [["Hf", "1a", 0, 0, 0], ["Rh", "1c", 0.5, 0.5, 0], ["Rh", "4i", 0, 0.5, 0.2972], ["P", "1d", 0.5, 0.5, 0.5]], "relaxed_in": "r²SCAN", "starting_structure": "a calculated one from the Alexandria database"}, "values": {"sites": {"Hf": {"Vzz_1e21_V_per_m2": -6.9, "asymmetry": 0.0, "Vzz_axis": "along c", "isotope": "177Hf", "quadrupole_coupling_size_MHz": 562, "highest_NQR_line_MHz": 121}, "Rh1": {"Vzz_1e21_V_per_m2": -13.6, "asymmetry": 0.0}, "Rh2": {"Vzz_1e21_V_per_m2": 1.96, "asymmetry": 0.32}, "P": {"Vzz_1e21_V_per_m2": 1.91, "asymmetry": 0.0}}}, "ground_state": {"method": "r²SCAN", "program": "dft", "energy_above_hull_meV_per_atom": 13, "magnetic_order": "none"}, "notes_on_the_results": {"notes": ["At Rh1, Rh2 and P, a coarser mesh of k-points may change the gradient by up to a quarter, or by 0.04 × 10²¹ V/m² where it is small."]}, "run_times": {"this_property": ["r²SCAN single point with electric field gradients (7 atoms, 3,872 k-points): 15 s on 16 vCPUs (AMD EPYC).", "r²SCAN single point with electric field gradients (7 atoms, 1,792 k-points): 26 s on 4 vCPUs (AMD EPYC).", "Together these used 5.7 vCPU-minutes."]}}